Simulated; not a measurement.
{"formula": "BaCuSi2P3", "space_group": "P2_1/m", "property": "point defect", "of": {"defect": "Cu vacancy"}, "method": {"name": "DD-RSH-CAM supercell at one k-point, with the atoms held where r²SCAN left them after a search in PBEsol, and corrected for its size", "program": "VASP 6.6.1, with our DFT code for the band gap and the permittivities, and pydefect 0.10.1 for the correction", "known_error": "This sort of defect wasn't checked systematically, but donors' levels deeper than 0.1 eV were 0.4 eV from measured ones on average, and anion vacancies' 0.2 eV."}, "notes": ["Charges from +3 to −1 were calculated, in a supercell of 56 atoms whose images lie 9.5 Å apart. There, at one mean-value k-point, away from Γ, VASP relaxed ten defect structures with PBEsol, and then, with r²SCAN, the best at each charge that the defect held. A relaxation stops, often at its first step in the second functional, once it is predicted to gain under 4 meV more in the first or 8 meV in the second, and that gain is counted. One that runs out of steps may have up to 50 meV left. The size correction (after Kumagai and Oba) uses a static permittivity of 13.0 to 17.2 by axis."], "caution": "Some of these results are doubtful; see the notes after them.", "values": {"host_band_gap_eV": 1.28, "stable_charges": [0, -1], "transition_levels": [{"charges": "0/-1", "above_valence_band_eV": null, "below_conduction_band_eV": null}]}, "structure": {"cell": {"a": 4.56, "b": 10.198, "c": 6.97, "beta": 109.24}, "sites": [["Ba", "2e", 0.2207, 0.25, 0.0088], ["Cu", "2e", 0.4138, 0.25, 0.5973], ["Si", "4f", 0.231, 0.559, 0.5274], ["P", "2e", 0.9147, 0.25, 0.3685], ["P", "4f", 0.3785, 0.5539, 0.2467]], "relaxed_in": "r²SCAN", "starting_structure": "a calculated one from the Open Quantum Materials Database"}, "ground_state": {"method": "r²SCAN", "program": "our DFT code", "energy_above_hull_meV_per_atom": 8, "magnetic_order": "none"}, "notes_on_the_results": {"notes": ["VASP then ran DD-RSH-CAM on two of the defect's structures and on the perfect cell, with the atoms held. Those are the states that were stable in r²SCAN or might become so, and the hybrid hasn't tested any other charge. The valence-band top is the perfect cell's highest level, moved by r²SCAN's step from its k-point to the true top, and the gap of 1.3 eV is DD-RSH-CAM's by our DFT code. DD-RSH-CAM's share of exact exchange falls from 100% at short range to 10% at long range, which is the inverse of the crystal's electronic permittivity, and is half way between at 0.4 Å. In our tests DD-RSH-CAM gives Cu₂O its measured gap, but makes those of CuCl, CuBr and CuI 0.5 to 0.8 eV too wide.", "A carrier is widely spread in the hybrid. In so small a cell its exchange with itself and the size correction then make its level too deep, so that isn't settled. In our tests such acceptors came out 0.15 to 0.35 eV deeper than measured.", "As the Fermi level rises through the gap, the defect's charge goes from 0 to −1. (0/−1) isn't settled, and came out 0.04 eV above the valence-band top and 1.25 eV below the conduction-band bottom. No positive state was found to be stable in the gap.", "Counting from the valence-band top, the study from r²SCAN's energies, in HSE06's gap of 1.1 eV, has (0/−1) shallow, about 0.033 eV from the valence-band top by a hydrogen-like model.", "At a charge of 0, with one unpaired electron and 34% of the atoms' spin on six P, its 3 nearest P (at first 2.32 Å away) move about 0.1 Å outwards. At a charge of −1, its 3 nearest P (at first 2.32 Å away) move about 0.1 Å outwards.", "At a charge of 0 a carrier has a wide orbital, which in so small a cell gains up to 0.18 eV too much by exchange with itself, so it may be bound that much less.", "The remaining notes are on the crystal's structure and ground state.", "At its size, the gap in r²SCAN is typically 20 to 40% too narrow, by our tests, and can be under half the real one."]}, "run_times": {"this_property": ["Our DFT code, r²SCAN DFPT permittivity and Born charges with their ground state (14 atoms, 90 k-points, further k-points of its own for the field's response): 91 s on 16 vCPUs (AMD EPYC).", "Our DFT code, RPA@r²SCAN dielectric matrix at one q-point with its ground state (14 atoms, 3 k-points, 1,276 empty bands, 150 eV screening cutoff): 33 s on 16 vCPUs (AMD EPYC).", "Our DFT code, DD-RSH-CAM single point (14 atoms, 48 k-points): 2.6 min on 16 vCPUs (AMD EPYC).", "Our DFT code, DD-RSH-CAM's screened stand-in single point with band energies (14 atoms, 48 k-points, bands at 2 k-points): 3.2 min on 16 vCPUs (AMD EPYC).", "Our DFT code, r²SCAN single point (14 atoms, 40 k-points): 11 s on 4 vCPUs (AMD EPYC).", "Our DFT code, HSE06 single point with band energies (14 atoms, 48 k-points, bands at 2 k-points): 2.7 min on 16 vCPUs (AMD EPYC).", "Our DFT code, r²SCAN single point with band energies (14 atoms, 81 k-points, bands at 4 k-points): 10 s on 4 vCPUs (AMD EPYC).", "Our DFT code, r²SCAN DFPT Γ-point phonons, permittivity and Born charges with their ground state (14 atoms, 90 k-points, further k-points of its own for the field's response): 2.5 min on 16 vCPUs (AMD EPYC).", "pydefect, finite-size charge corrections, 11 runs: 2 to 4 s each on 4 vCPUs, summing to 28 s.", "Its runs, timed or not, include those on the perfect crystal, and the semilocal search for the defect's structures."]}}